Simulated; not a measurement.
{"property": "XPS core-level shifts at a defect", "host": "hafnon, HfSiO₄", "formula": "HfSiO4", "space_group": "I4_1/amd", "defect": "P on a site of Si next to an interstitial H", "symbol": "P_Si–H_i(-2)", "charge": -2, "series": ["Core-level shifts of P in hafnon, HfSiO₄", "Core-level shifts of the host's atoms around a guest on a site of Si next to an interstitial H in hafnon, HfSiO₄"], "method": "Every value is calculated by DFT, and not measured, in the plane-wave PAW program VASP 6.6.1. The cell has 180 sites, on a lattice from r²SCAN in our DFT code, with one mean-value k-point, a cutoff of 410 eV and the PAW files H, Hf_sv_GW, O, P_GW and Si_GW. The start is the lowest state of this charge in an earlier search of many sites, shapes and spins, in r²SCAN and HSE06. Its relaxation is in the meta-GGA r²SCAN, as a closed shell. That state's bonds, charges and core levels are used to choose at most three atoms, within 5.5 Å of the defect. On that structure, r²SCAN, the screened hybrid HSE06 and the GGA PBEsol give each one's binding energy as the difference of two total energies (ΔSCF), without and with a whole core hole. Its electron leaves the cell, the valence electrons relax, and the atoms and the other core electrons are held. The hole has no spin, and there is no spin–orbit coupling. Such an energy holds a constant of the PAW file, so only its shift is given, from a reference in the same supercell. Our own code aligns each cell with the perfect one by its far atoms' core levels, and takes out the potential of a charged defect's images, as Kumagai and Oba's point charges (Phys. Rev. B 89, 195205) in the crystal's calculated static permittivity. Bader charges are from critic2, with the smooth valence density summed in the whole density's basins, so they can differ from all-electron ones. The warm-ups start from neutral atoms' density, which in a charged cell draws a harmless warning from VASP's mixer (BRMIX).", "definitions": "A positive shift is to a higher binding energy. It's that between two peaks of one sample, with one Fermi level, in the limit of few defects. A defect that moves the Fermi level also moves all the peaks together, which isn't counted. A charged defect's own potential is counted, with no screening by free carriers or by a nearby defect of the other sign. The initial-state part is from the Kohn–Sham core level in the ground state, and the screening part is the rest, which is negative where the electrons screen the hole better than at the reference. The final state is the one that an SCF with a closed shell reached, and there are no satellites, widths or intensities. Few atoms lie beside a dilute defect, so a shift doesn't show that its peak could be seen. A small v is a vacancy.", "lab_check": "This method missed its lab check, whose mark was a mean miss of 25%. On 36 shifts of a host's atom with one or two known bonds changed, r²SCAN's mean miss was 0.63 eV, or 56% of the measured shifts' mean size (59% in HSE06 and 52% in PBEsol). Of the 34 that were measured at 0.3 eV or more, it gave 33 the right sign and 1 almost no shift, but it gave the smaller shift of Si–H in silicon the wrong sign. All are lines of O, C, Si, Ge or As, so no metal's line was checked, and none was measured at a lone defect in a bulk crystal. They are of the same bond at a surface, at an interface or in a film, where its strain, screening and charge differ. Our shift was too large in 13 of the 14 where our defect was charged (mostly O–H), and too small in 15 of the 22 where it was neutral. On 6 shifts between two forms of a guest, mostly in heavily doped or implanted samples, r²SCAN's mean miss was 2.55 eV (89%), with every sign right. Most of that miss is from two shifts in SiO₂ between forms of opposite charge, which it made about 2.5 times too large.", "known_error": "In our tests in r²SCAN, a cell about twice as large moved 35 shifts at 16 charged defects by a mean 0.02 eV (1.5% of their mean size) and at most 0.08, and 12 shifts at 6 neutral ones by a mean 0.04 eV (6%) and at most 0.15, at a deep defect in silicon. A cutoff of 600 eV with harder PAW files for the light elements moved 20 shifts by a mean 0.01 eV (0.7%). Like atoms' core levels in the perfect cells differ by up to 0.04 eV, and mostly by under 0.01, so a shift of under 0.1 eV means little. Searching 61 defects again, with three times the random moves, found a lower state at 7 of their 183 stable charges (4%).", "notes": ["H has no core level.", "In our tests on a few gas molecules, the frozen core of this PAW file for P made P 2p shifts about 8% larger than all-electron ΔSCF's in PySCF.", "In our tests on a few gas molecules, the frozen core of this PAW file for Si made Si 2p shifts about 10% larger than all-electron ΔSCF's in PySCF with bonds to F or Cl, and about 20% with bonds to O."], "lines": [{"line": "P 2p", "atom": "P1", "which": "the defect's own P", "neighbours_in_r²SCAN": "3 O at 1.57 to 1.60 Å and 1 Si at 2.30 Å", "Bader_charge_in_r²SCAN_e": 2.28, "against": "the line of P_Si(+1) in the same crystal", "shift_eV": {"r²SCAN": -3.05, "HSE06": -3.04, "PBEsol": -2.85}, "agreement_between_methods": "The three methods agree on the sign. They span 0.20 eV, or 7% of their mean size.", "parts_in_r²SCAN_eV": {"initial_state": -2.7, "screening": -0.35}, "alignment_and_images_included_in_r²SCAN_eV": -0.76, "reference_sites_in_r²SCAN": [{"neighbours": "4 O at 1.54 Å", "Bader_charge_e": 3.75}]}, {"line": "O 1s", "atom": "O5", "which": "the O whose bonds the defect changes most, or one of several such, which is on or near a site of its own, 1.6 Å from the nearest part of the defect", "neighbours_in_r²SCAN": "1 P at 1.60 Å and 2 Hf at 2.16 to 2.34 Å", "Bader_charge_in_r²SCAN_e": -1.45, "against": "the line of O in the perfect crystal", "shift_eV": {"r²SCAN": -0.29, "HSE06": -0.31, "PBEsol": -0.31}, "agreement_between_methods": "The three methods agree on the sign. They span 0.02 eV, or 7% of their mean size.", "parts_in_r²SCAN_eV": {"initial_state": -0.08, "screening": -0.21}, "alignment_and_images_included_in_r²SCAN_eV": -0.48, "reference_sites_in_r²SCAN": [{"neighbours": "1 Si at 1.62 Å and 2 Hf at 2.12 to 2.26 Å", "Bader_charge_e": -1.48}]}, {"line": "Si 2p", "atom": "Si3", "which": "the Si whose bonds the defect changes most, or one of several such, which is on or near a site of its own, 1.5 Å from the nearest part of the defect", "neighbours_in_r²SCAN": "1 H at 1.55 Å, 4 O at 1.73 to 1.78 Å and 1 P at 2.30 Å", "Bader_charge_in_r²SCAN_e": 3.1, "against": "the line of Si in the perfect crystal", "shift_eV": {"r²SCAN": -1.56, "HSE06": -1.54, "PBEsol": -1.51}, "agreement_between_methods": "The three methods agree on the sign. They span 0.05 eV, or 3% of their mean size.", "parts_in_r²SCAN_eV": {"initial_state": -0.98, "screening": -0.58}, "alignment_and_images_included_in_r²SCAN_eV": -0.48, "reference_sites_in_r²SCAN": [{"neighbours": "4 O at 1.62 Å", "Bader_charge_e": 3.19}]}], "structure_in_r²SCAN": {"shape": "One P lies between the sites, with 3 O at 1.57 to 1.60 Å and 1 Si at 2.30 Å. One H lies between the sites, with 2 Si at 1.55 to 1.78 Å. A 4-fold site of Si is empty, 1.12 Å from the P and 3.88 Å from the H. Those two atoms are 2.87 Å apart.", "largest_force_eV_per_Å": 0.02, "triplet_above_the_closed_shell_at_this_structure_and_k_point_eV": 4.37, "nearest_and_most_shifted_atoms": {"columns": "atom, x, y and z (Å from the defect's middle), Bader charge (e), and initial-state shift (eV; Hf 4f, O 1s, P 2p and Si 2p) from its own site in the perfect crystal, or for one of the defect's own atoms from its reference", "rows": ["P1 0.475 -0.265 -0.384 +2.28 -2.70", "H2 -1.038 1.536 1.265 -0.71 –", "Si3 0.347 1.798 0.622 +3.10 -0.98", "O4 0.518 -0.047 -1.935 -1.47 +0.06", "O5 1.709 -1.092 0.205 -1.45 -0.08", "O6 -0.654 -1.207 0.220 -1.46 -0.06", "O7 0.561 -2.543 -2.116 -1.21 -2.28", "Si8 -2.580 1.954 2.052 +3.16 -0.40", "O9 -2.967 0.751 0.994 -1.47 -0.81", "O10 -0.660 2.313 -0.689 -1.41 -1.27", "O11 -1.501 1.996 3.300 -1.46 -0.68", "O12 0.888 0.784 1.950 -1.40 -1.25", "O13 0.558 3.164 1.688 -1.43 -1.17", "O14 -2.721 3.208 0.993 -1.47 -0.61", "O15 1.737 2.080 -0.452 -1.42 -1.13", "Hf16 -2.718 2.041 -0.920 +2.72 -0.52", "Hf17 0.563 -1.379 -3.751 +2.72 -0.97", "Hf18 0.567 -4.458 -2.405 +2.68 -1.15"]}, "references": {"P_Si(+1)": "One P lies on a 4-fold site of Si, with 4 O at 1.54 Å."}, "primitive_cell_Å": ["3.2906 3.2906 2.9854", "-3.2906 -3.2906 2.9854", "3.2906 -3.2906 -2.9854"], "supercell_matrix": [[3, 1, 1], [-1, 0, 2], [-2, -3, -2]], "nearest_image_Å": 13.7}, "run_times": ["r²SCAN relaxation in VASP, with core levels and a triplet's single point, 2 runs (180 to 181 atoms): 1,630 to 3,030 s each on 16 vCPUs (AMD EPYC).", "r²SCAN relaxation of the perfect cell in VASP, with core levels (180 atoms): 632 s on 16 vCPUs (AMD EPYC).", "r²SCAN single point in VASP, and its Bader charges in critic2, 3 runs (180 to 181 atoms): 310 to 389 s each on 16 vCPUs (AMD EPYC, Intel Xeon).", "r²SCAN single points without a core hole and with each, in VASP, from a semilocal warm-up, 4 runs (180 to 181 atoms): 942 to 1,181 s each on 16 vCPUs (AMD EPYC, Intel Xeon).", "HSE06 single point without a core hole, in VASP, from a semilocal warm-up, 3 runs (180 to 181 atoms): 2,347 to 2,858 s each on 16 vCPUs (AMD EPYC).", "HSE06 single point with a core hole, in VASP, from a semilocal warm-up, 6 runs (180 to 181 atoms): 2,060 to 3,454 s each on 16 vCPUs (AMD EPYC, Intel Xeon).", "PBEsol single points without a core hole and with each, in VASP, from a semilocal warm-up, 4 runs (180 to 181 atoms): 428 to 871 s each on 16 vCPUs (AMD EPYC, Intel Xeon).", "PBEsol single point without a core hole, in VASP, from a semilocal warm-up (180 atoms): 259 s on 16 vCPUs (AMD EPYC)."]}